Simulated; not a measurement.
{"series": "on bare Ta(110): MH₄ dissociates at its bond to H", "what_changes": "the central atom M", "about": "These values are gathered from the members' own records, and the series may have further members that aren't given here. A pair of members is compared in the methods that have both. The methods disagree on it if two put it in opposite orders, each by more than any stated margin, and it's otherwise too close to tell if one is within that margin. Signs are counted likewise. A percentage is null where the mean size is within the margin. Agreement between methods doesn't show that they're right.", "quantities": [{"quantity": "the largest rise on the whole way from the reactants to the products, any desorption included, in eV", "methods_and_checks": ["Plane-wave PAW DFT on slabs in the DFT code, with no zero-point terms. A learned potential proposed the structures, r²SCAN+rVV10 converged them, and any other method is a single point on those. This sort of step missed our check against measurements. Against 10 barriers from the gas to the dissociation of H₂, CH₄ and NH₃ on elemental metals, derived from experiments, r²SCAN+rVV10 was off by 0.34 eV on average (55% of their mean size), and too low in 9. Of 24 differences over 0.3 eV between those cases, r²SCAN+rVV10 had the right sign in 24, and was off by 0.26 eV (35%) on average. Most of the references are for a rigid face, where ours relaxes. That of H₂ on Ru is on the way in from the gas, where ours is a later saddle. No precursor was checked. RPBE has no dispersion term, so can put a state that dispersion binds, as it does a large adsorbed molecule, far too high. The methods' agreement is therefore also counted without it."], "members": [{"member": "Ge", "note": "No saddle was found. Its own record lists a doubt.", "r²SCAN+rVV10": 0.0}, {"member": "Si", "note": "No saddle was found. Its own record lists a doubt.", "r²SCAN+rVV10": 0.0}]}]}